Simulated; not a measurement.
{"formula": "ZnSiAsP", "space_group": "I2_12_12_1", "property": "point defect", "of": {"defect": "Zn vacancy"}, "method": {"name": "DD-RSH-CAM supercell at one k-point, with the atoms held where r²SCAN left them after a search in PBEsol, and corrected for its size", "program": "VASP 6.6.1, with our DFT code for the band gap and the permittivities, and pydefect 0.10.1 for the correction"}, "notes": ["VASP then ran DD-RSH-CAM on four of the defect's structures and on the perfect cell, with the atoms held. Those are the states that were stable in r²SCAN or might become so, and the hybrid hasn't tested any other charge. The valence-band top is the perfect cell's highest level, moved by r²SCAN's step from its k-point to the true top, and the gap of 1.9 eV is DD-RSH-CAM's by our DFT code. DD-RSH-CAM's share of exact exchange falls from 100% at short range to 10% at long range, which is the inverse of the crystal's electronic permittivity, and is half way between at 0.4 Å.", "At a charge of 0 or above, the vacancy's holes can bond the anions around it in many ways. So further starting structures brought those anions together, or moved one towards the empty site. The most promising new structures, if any, were also relaxed in r²SCAN, and count where it finds them clearly lower. A still lower one isn't ruled out.", "The remaining notes are on the crystal's structure and ground state.", "The gap in r²SCAN is typically 20 to 30% too narrow, by our tests."], "caution": "Some of these results are doubtful; see the notes after them.", "structure": {"cell": {"a": 5.471, "b": 5.509, "c": 10.694}, "sites": [["Zn", "4c", 0, 0.25, 0.1175], ["Si", "4c", 0, 0.25, 0.6213], ["As", "4a", 0.26, 0, 0.25], ["P", "4b", 0.25, 0.5197, 0]], "relaxed_in": "r²SCAN", "starting_structure": "a calculated one from the Materials Project"}, "values": {"host_band_gap_eV": 1.85, "stable_charges": [2, -2], "further_charges_may_be_stable": true, "transition_levels": [{"charges": "+2/-2", "above_valence_band_eV": 0.32, "below_conduction_band_eV": 1.53}]}, "ground_state": {"method": "r²SCAN", "program": "our DFT code", "energy_above_hull_meV_per_atom": 8, "magnetic_order": "none"}, "notes_on_the_results": {"notes": ["Charges from +2 to −2 were calculated, in a supercell of 48 atoms whose images lie 10.2 Å apart. There, at one mean-value k-point, away from Γ, VASP relaxed 20 defect structures with PBEsol, and then, with r²SCAN, the best at each charge that the defect held. A relaxation stops, often at its first step in the second functional, once it is predicted to gain under 4 meV more in the first or 8 meV in the second, and that gain is counted. One that runs out of steps may have up to 50 meV left. The size correction (after Kumagai and Oba) uses a static permittivity of 11.9.", "As the Fermi level rises through the gap, the defect's charge goes from +2 to −2. (+2/−2) lies 0.32 eV above the valence-band top and 1.53 eV below the conduction-band bottom. It takes more than one electron at once (negative U), and there the charge +1 lies 0.17 eV higher, 0 lies 0.45 eV higher by a hydrogen-like estimate and −1 lies 0.16 eV higher by a hydrogen-like estimate.", "Counting from the valence-band top, the study from r²SCAN's energies, in HSE06's gap of 1.8 eV, has (+2/−2) at 0.26 eV. That puts (+2/−2) 1.56 eV below HSE06's conduction-band bottom.", "At a charge of −2, its 2 nearest P (at first 2.38 Å away) move about 0.1 Å inwards, and its 2 nearest As (at first 2.44 Å away) move about 0.25 Å inwards. At a charge of +2, one As atom nearby moves 2.2 Å, into the empty site, and then has 2 P at 2.45 Å and 1 As at 2.50 Å.", "At a charge of +2 it has in effect become As on Zn's site beside a vacancy of As. No barrier to that change was calculated, so a plain vacancy may persist, with other levels. Only the nearest neighbours are listed, so longer bonds may be left out.", "The study in r²SCAN has these doubts, which the hybrid hasn't tested. With the Fermi level at the valence-band top, Si on Zn's site and a distant vacancy of Si together cost 1.2 eV less, so there this vacancy may turn into such a pair."], "on_the_method": {"known_error": "This sort of defect wasn't checked systematically, but donors' levels deeper than 0.1 eV were 0.4 eV from measured ones on average, and anion vacancies' 0.2 eV."}}, "run_times": {"this_property": ["Our DFT code, r²SCAN DFPT permittivity and Born charges with their ground state (8 atoms, 128 k-points, 432-point k-mesh for the density and further k-points of its own for the field's response): 26 s on 16 vCPUs (AMD EPYC).", "Our DFT code, RPA@r²SCAN dielectric matrix at one q-point with its ground state (8 atoms, 4 k-points, 672 empty bands, 150 eV screening cutoff): 10 s on 16 vCPUs (AMD EPYC).", "Our DFT code, DD-RSH-CAM single point (8 atoms, 5×5×5 k-mesh): 56 s on 16 vCPUs (AMD EPYC).", "Our DFT code, DD-RSH-CAM's screened stand-in single point with band energies (8 atoms, 5×5×5 k-mesh, bands at 3 k-points): 1.7 min on 16 vCPUs (AMD EPYC).", "Our DFT code, r²SCAN single point (8 atoms, 72 k-points): 11 s on 4 vCPUs (Intel Xeon Platinum 8259CL).", "Our DFT code, HSE06 single point with band energies (8 atoms, 5×5×5 k-mesh, bands at 3 k-points): 69 s on 16 vCPUs (AMD EPYC).", "Our DFT code, r²SCAN single point with band energies (8 atoms, 128 k-points, bands at 4 k-points): 10 s on 4 vCPUs (AMD EPYC).", "Our DFT code, r²SCAN DFPT Γ-point phonons, permittivity and Born charges with their ground state (8 atoms, 128 k-points, 432-point k-mesh for the density and further k-points of its own for the field's response): 43 s on 16 vCPUs (AMD EPYC).", "pydefect, finite-size charge corrections, 17 runs: 2 s each on 4 vCPUs, summing to 34 s.", "Its runs, timed or not, include those on the perfect crystal, and the semilocal search for the defect's structures."]}}